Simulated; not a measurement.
{"formula": "CaBi2Se4", "space_group": "R-3m", "property": "lattice thermal conductivity", "of": {"temperature_K": 300}, "method": {"name": "the phonons' Boltzmann equation with three-phonon, four-phonon and isotope scattering, and wave-like tunnelling between branches, on forces from r²SCAN+rVV10", "program": "The DFT code, phono3py 4.13 and FourPhonon 1.3, with our own scripts for the force constants", "known_error": "In our test of r²SCAN+rVV10 near 300 K on 14 crystals of layers or chains, and none of molecules, it was typically a factor of 1.4 from the measured value, and mostly too high."}, "notes": ["The crystal is taken as perfectly ordered, and any mixing of its elements on one kind of site, as in a solid solution, would usually lower the conductivity, and greatly if their masses differ widely.", "The conductivity is a mean over directions, for the perfect lattice as it is at 0 K, whether or not that survives to this temperature.", "The force constants were fitted to the forces in 114 randomly displaced supercells, with Born charges found by perturbation theory with r²SCAN.", "Across weak bonds the value is the least sure: in three layered crystals, other random supercells moved it by 11 to 24%, and the ratio of the best direction to the worst by up to 37%.", "The strongest bonds set the cubic forces' share, which says little of a loosely held atom.", "The carriers' medians are weighted by the heat that each mode carries, and that of the free path needn't be the product of the other two. These medians follow whichever modes still carry the heat, so more scattering can raise them.", "The carriers' speed along a direction is only its part that way, and the figures that name no direction are of the mean.", "Branches are counted from the lowest at each wavevector.", "The phonons' mesh has 1,521 wavevectors, and a listed mode's share of the heat is that of all its equivalent wavevectors together. The modes nearest Γ also stand for the longer waves that the mesh misses, so their shares, and those of the lowest frequencies, depend on the mesh.", "Tunnelling between branches is in the conductivity, and is left out of the shares of the heat and of the medians.", "An element's sites are numbered in the order in which the structure lists them.", "Wavevectors q are in the reciprocal axes of the conventional cell.", "The vibrations are calculated without spin–orbit coupling, which can shift them with such heavy atoms.", "The remaining notes are on the crystal's structure and ground state.", "The ground state's two gaps alone don't show whether spin–orbit coupling has inverted the bands.", "Without spin–orbit coupling, the gap in r²SCAN+rVV10 of a compound of Pb, Bi or Po can be far wider than the real one, as it is in PbTe and Bi₂Te₃.", "With spin–orbit coupling a gap in r²SCAN+rVV10 is usually too narrow, unless the bands are inverted, so it needn't be nearer the real one than the gap without."], "structure": {"cell": {"a": 4.159, "c": 39.674}, "sites": [["Ca", "3a", 0, 0, 0], ["Bi", "6c", 0, 0, 0.4257], ["Se", "6c", 0, 0, 0.131], ["Se", "6c", 0, 0, 0.2906]], "relaxed_in": "r²SCAN+rVV10", "starting_structure": "a calculated one from the Alexandria database"}, "values": {"conductivity_W_per_m_K": 2.4, "conductivity_by_axis_W_per_m_K": {"a": 3.1, "b": 3.1, "c": 0.92}, "isotopically_pure_conductivity_W_per_m_K": 2.4, "conductivity_in_100_nm_grains_W_per_m_K": 1.7, "conductivity_by_axis_within_one_100_nm_grain_W_per_m_K": {"a": 2.3, "b": 2.3, "c": 0.47}, "frequency_below_which_heat_is_carried_in_100_nm_grains_cm-1": {"50%": 46, "90%": 124}, "percent_of_heat_by_the_lowest_three_branches_in_100_nm_grains": 52, "lattice_thermal_diffusivity_mm2_per_s": 1.7, "isochoric_heat_capacity_MJ_per_m3_K": 1.42, "heat_carriers": {"median_free_path_nm": 24, "median_speed_km_per_s": 1.5, "median_lifetime_ps": 16, "percent_of_heat_capacity_that_carries_half_the_heat": 1.7}, "heat_carriers_along_the_best_direction": {"median_speed_km_per_s": 1.2, "median_lifetime_ps": 13, "percent_of_heat_capacity_that_carries_half_the_heat": 1.4}, "heat_carriers_along_the_worst_direction": {"median_speed_km_per_s": 1.1, "median_lifetime_ps": 110, "percent_of_heat_capacity_that_carries_half_the_heat": 0.07}, "frequency_below_which_heat_is_carried_cm-1": {"50%": 35, "90%": 93}, "percent_of_heat_by_frequency_cm-1": {"0 to 20": 26, "20 to 40": 31, "40 to 60": 20, "60 to 80": 11, "80 to 100": 2, "100 to 120": 2, "120 to 140": 2, "over 140": 5}, "percent_of_heat_by_branch": {"1": 25, "2": 18, "3": 20, "4": 8, "5": 8, "6": 7, "7 to 21": 13}, "modes_that_carry_the_most_heat": [{"branch": 2, "at": "q = (1/13, 0, 1/3)", "equivalent_wavevectors": 6, "frequency_cm-1": 14, "speed_km_per_s": 1.9, "lifetime_ps": 120, "percent_of_heat": 2.8}, {"branch": 3, "at": "q = (0, 1/13, 1/3)", "equivalent_wavevectors": 6, "frequency_cm-1": 25, "speed_km_per_s": 3.2, "lifetime_ps": 36, "percent_of_heat": 2.7}, {"branch": 3, "at": "q = (0, 0, 1/3)", "equivalent_wavevectors": 2, "frequency_cm-1": 7, "speed_km_per_s": 2.5, "lifetime_ps": 470, "percent_of_heat": 2.5}, {"branch": 3, "at": "q = (1/13, 0, 0)", "equivalent_wavevectors": 6, "frequency_cm-1": 25, "speed_km_per_s": 3.4, "lifetime_ps": 26, "percent_of_heat": 2.4}, {"branch": 1, "at": "q = (1/13, 0, 1/3)", "equivalent_wavevectors": 6, "frequency_cm-1": 13, "speed_km_per_s": 1.7, "lifetime_ps": 120, "percent_of_heat": 2.4}, {"branch": 2, "at": "q = (1/13, 0, 2/3)", "equivalent_wavevectors": 6, "frequency_cm-1": 15, "speed_km_per_s": 1.6, "lifetime_ps": 160, "percent_of_heat": 2.3}, {"branch": 2, "at": "q = (1/13, 0, 0)", "equivalent_wavevectors": 6, "frequency_cm-1": 15, "speed_km_per_s": 2.1, "lifetime_ps": 64, "percent_of_heat": 2.2}, {"branch": 1, "at": "q = (1/13, 0, 0)", "equivalent_wavevectors": 6, "frequency_cm-1": 13, "speed_km_per_s": 2.0, "lifetime_ps": 63, "percent_of_heat": 2.1}], "heat_capacity_weighted_anharmonic_linewidth_percent_of_frequency": 2.3, "cubic_forces_at_classical_thermal_displacements_percent_of_harmonic": 21, "four_phonon_percent_of_heat_carrying_phonons_scattering": 8, "tunnelling_percent_of_conductivity": 6}, "ground_state": {"method": "r²SCAN+rVV10", "program": "dft", "energy_above_hull_meV_per_atom": 19, "magnetic_order": "none"}, "notes_on_the_results": {"notes": ["The conductivity would be 9% higher without four-phonon scattering, and 3% lower in the relaxation-time approximation.", "Our own correction for the longest sound waves, which phono3py's mesh samples poorly, gives 7% of the conductivity.", "The grains' walls are taken to scatter every phonon. The conductivity in grains includes 0.13 W/(m K) of tunnelling, which was calculated again with the walls' scattering added to the modes' widths. The values by axis within one grain include tunnelling.", "Tunnelling isn't calculated again for the mean values without four-phonon scattering and with one isotope of each element, but is held at 0.14 W/(m K).", "By the fitted force constants, the lowest optical mode at Γ is 30 cm⁻¹, moving the atoms mostly perpendicular to c, with 81% of its kinetic energy on Bi and 19% on Se (17% on Se1); and the lowest mode of the waves that double the cell, at q = (0, 0, 3/2), is 16 cm⁻¹, moving the atoms mostly perpendicular to c, with 60% of its kinetic energy on Bi and 35% on Se (18% on Se2 and 17% on Se1). Under 40 cm⁻¹ the fit can be off by tens of cm⁻¹, and can hide a weak instability. A mode can be low because its atoms are heavy, so these shares needn't show which atom is held most loosely.", "A separate calculation of its harmonic spectrum, by frozen waves, found no imaginary mode at its own wavevectors."]}, "run_times": {"this_property": ["Drawing of randomly displaced supercells: 1 s on 4 vCPUs (AMD EPYC).", "r²SCAN+rVV10 single point, 116 runs: from 7 s (35 atoms, 8 k-points) to 24 s (35 atoms, 24 k-points) on 16 vCPUs, summing to 24 min.", "r²SCAN+rVV10 single point, 2 runs (28 atoms, 2×2×2 k-mesh): 21 to 22 s each on 4 vCPUs (AMD EPYC).", "r²SCAN DFPT permittivity and Born charges with their ground state (7 atoms, 128 k-points, 432-point k-mesh for the density and further k-points of its own for the field's response): 45 s on 16 vCPUs (AMD EPYC).", "phono3py and FourPhonon, phonon Boltzmann transport with three-phonon scattering and randomly sampled four-phonon processes, after a fit of force constants to given forces (7 atoms, 1,521 three-phonon q-points): 4.7 min on 16 vCPUs (AMD EPYC).", "Together these used 7.8 vCPU-hours."]}}